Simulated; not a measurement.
{"series": "Core levels after adsorption of ClF3 on monoclinic HfO₂(-111)", "what_changes": "how the surface is ended", "about": "These values are gathered from the members' own records, and the series may have further members that aren't given here. A pair of members is compared in the methods that have both. The methods disagree on it if two put it in opposite orders, each by more than any stated margin, and it's otherwise too close to tell if one is within that margin. Signs are counted likewise. A percentage is null where the mean size is within the margin. Agreement between methods doesn't show that they're right.", "quantities": [{"quantity": "F 1s binding energy from the clean face's vacuum level, in eV", "methods_and_checks": ["Plane-wave PAW DFT in VASP 6.6.1, as the difference of total energies with and without a core hole, corrected on a surface for the hole's periodic images. Each functional takes the same structure, which r²SCAN+rVV10 in our DFT code relaxed, mostly from a learned potential's proposal. Each element's binding energies are tied to one measured line, so the functionals' agreement on their size shows little, and it's their changes between members that test them. The runs have a frozen core, and on our test molecules r²SCAN's 2p shifts of Al, Si, P and S were on average 6 to 7% larger than all-electron PySCF's, by up to 0.6 eV, and some metals' were off by as large a share or more. A small shift whose initial- and final-state parts nearly cancel can be off by a larger one. A member with unlike atoms of an element gives the sort that its note names. Unless the quantity names an element, that atom can be of another element from one member to the next, as the one that binds comes first. Outside metals each face has its own zero, its vacuum level, so a change of binding energy between faces includes that of their potentials, and spectra wouldn't show it as it stands. Members can differ in their site and coverage, and their own records have the known errors."], "members": [{"member": "bare monoclinic HfO₂(-111)", "note": "1s of F in ClF3, bonded to Cl, and to Hf of the surface; the mean of 1 at 689.95 and 1 at 690.32 in r²SCAN; its own record has a doubt; its sort is unchecked against measurements. At least one line's energy was slow to settle, probably as electrons drifted into a level that the hole pulls down, so every functional's value may include some or all of that transfer.", "r²SCAN": 690.13, "HSE06": 690.19, "PBEsol": 690.17}, {"member": "fluorinated monoclinic HfO₂(-111), with 18.3 F per nm²", "note": "1s of F in ClF3, bonded to Hf of the surface; its own record has a doubt; its sort is unchecked against measurements", "r²SCAN": 691.65, "HSE06": 691.61, "PBEsol": 691.62}, {"member": "hydroxylated monoclinic HfO₂(-111), with 2.3 terminal OH and 2.3 bridging OH per nm²", "note": "1s of F in ClF3, bonded to Hf of the surface; its own record has a doubt; its sort is unchecked against measurements. Its energy was slow to settle, probably as electrons drifted into a level that the hole pulls down, so every functional's value may include some or all of that transfer.", "r²SCAN": 689.45, "HSE06": 689.37, "PBEsol": 689.5}], "agreement": {"margin": 0.1, "all methods": {"on_each_member's_sign": {"agree": 3, "disagree": 0}, "on_each_pair's_order": {"agree": 3, "disagree": 0}}, "HSE06 against r²SCAN": {"on_each_member's_sign": {"agree": 3, "disagree": 0}, "on_each_pair's_order": {"agree": 3, "disagree": 0}, "mean_difference": -0.02, "mean_absolute_difference_as_percent_of_the_mean_size": 0.0, "mean_absolute_difference_in_changes_between_members_as_percent_of_their_mean_size": 6.4}, "PBEsol against r²SCAN": {"on_each_member's_sign": {"agree": 3, "disagree": 0}, "on_each_pair's_order": {"agree": 3, "disagree": 0}, "mean_difference": 0.02, "mean_absolute_difference_as_percent_of_the_mean_size": 0.0, "mean_absolute_difference_in_changes_between_members_as_percent_of_their_mean_size": 3.6}}}, {"quantity": "shift from free ClF3's F bonded to Cl, in eV", "methods_and_checks": ["Plane-wave PAW DFT in VASP 6.6.1, as the difference of total energies with and without a core hole, corrected on a surface for the hole's periodic images. Each functional takes the same structure, which r²SCAN+rVV10 in our DFT code relaxed, mostly from a learned potential's proposal. Each element's binding energies are tied to one measured line, so the functionals' agreement on their size shows little, and it's their changes between members that test them. The runs have a frozen core, and on our test molecules r²SCAN's 2p shifts of Al, Si, P and S were on average 6 to 7% larger than all-electron PySCF's, by up to 0.6 eV, and some metals' were off by as large a share or more. A small shift whose initial- and final-state parts nearly cancel can be off by a larger one. A member with unlike atoms of an element gives the sort that its note names. Unless the quantity names an element, that atom can be of another element from one member to the next, as the one that binds comes first. Outside metals each face has its own zero, its vacuum level, so a change of binding energy between faces includes that of their potentials, and spectra wouldn't show it as it stands. Members can differ in their site and coverage, and their own records have the known errors."], "members": [{"member": "bare monoclinic HfO₂(-111)", "note": "1s of F in ClF3, bonded to Cl, and to Hf of the surface; the mean of 1 at -2.41 and 1 at -2.04 in r²SCAN; counted from free ClF3's F bonded to Cl (the one at 692.35 eV in r²SCAN, 1.71 Å from its heavy neighbour) and free ClF3's F bonded to Cl (the one at 692.36 eV in r²SCAN, 1.71 Å from its heavy neighbour); its own record has a doubt; its sort is unchecked against measurements. At least one line's energy was slow to settle, probably as electrons drifted into a level that the hole pulls down, so every functional's value may include some or all of that transfer.", "r²SCAN": -2.22, "HSE06": -2.05, "PBEsol": -2.27}, {"member": "fluorinated monoclinic HfO₂(-111), with 18.3 F per nm²", "note": "1s of F in ClF3, bonded to Hf of the surface; counted from free ClF3's F bonded to Cl (the one at 692.36 eV in r²SCAN, 1.71 Å from its heavy neighbour); its own record has a doubt; its sort is unchecked against measurements", "r²SCAN": -0.71, "HSE06": -0.62, "PBEsol": -0.83}, {"member": "hydroxylated monoclinic HfO₂(-111), with 2.3 terminal OH and 2.3 bridging OH per nm²", "note": "1s of F in ClF3, bonded to Hf of the surface; counted from free ClF3's F bonded to Cl (the one at 692.35 eV in r²SCAN, 1.71 Å from its heavy neighbour); its own record has a doubt; its sort is unchecked against measurements. Its energy was slow to settle, probably as electrons drifted into a level that the hole pulls down, so every functional's value may include some or all of that transfer.", "r²SCAN": -2.9, "HSE06": -2.87, "PBEsol": -2.94}], "agreement": {"margin": 0.1, "all methods": {"on_each_member's_sign": {"agree": 3, "disagree": 0}, "on_each_pair's_order": {"agree": 3, "disagree": 0}}, "HSE06 against r²SCAN": {"on_each_member's_sign": {"agree": 3, "disagree": 0}, "on_each_pair's_order": {"agree": 3, "disagree": 0}, "mean_difference": 0.0967, "mean_absolute_difference_as_percent_of_the_mean_size": 5.0, "mean_absolute_difference_in_changes_between_members_as_percent_of_their_mean_size": 6.4}, "PBEsol against r²SCAN": {"on_each_member's_sign": {"agree": 3, "disagree": 0}, "on_each_pair's_order": {"agree": 3, "disagree": 0}, "mean_difference": -0.07, "mean_absolute_difference_as_percent_of_the_mean_size": 3.6, "mean_absolute_difference_in_changes_between_members_as_percent_of_their_mean_size": 3.7}}}, {"quantity": "shift from the substrate's own line, of a surface atom that the species has changed, in eV", "methods_and_checks": ["Plane-wave PAW DFT in VASP 6.6.1, as the difference of total energies with and without a core hole, corrected on a surface for the hole's periodic images. Each functional takes the same structure, which r²SCAN+rVV10 in our DFT code relaxed, mostly from a learned potential's proposal. Each element's binding energies are tied to one measured line, so the functionals' agreement on their size shows little, and it's their changes between members that test them. The runs have a frozen core, and on our test molecules r²SCAN's 2p shifts of Al, Si, P and S were on average 6 to 7% larger than all-electron PySCF's, by up to 0.6 eV, and some metals' were off by as large a share or more. A small shift whose initial- and final-state parts nearly cancel can be off by a larger one. A member with unlike atoms of an element gives the sort that its note names. Unless the quantity names an element, that atom can be of another element from one member to the next, as the one that binds comes first. Outside metals each face has its own zero, its vacuum level, so a change of binding energy between faces includes that of their potentials, and spectra wouldn't show it as it stands. Members can differ in their site and coverage, and their own records have the known errors."], "members": [{"member": "bare monoclinic HfO₂(-111)", "note": "4f7/2 of surface Hf bonded to 6 O, and to F of the species; the mean of 1 at -0.04 and 1 at 0.28 in r²SCAN; its sort is unchecked against measurements", "r²SCAN": 0.12, "HSE06": 0.15, "PBEsol": 0.11}, {"member": "fluorinated monoclinic HfO₂(-111), with 18.3 F per nm²", "note": "4f7/2 of surface Hf bonded to 3 O and 4 F, and to F of the species; its own record has a doubt; its sort is unchecked against measurements", "r²SCAN": 1.01, "HSE06": 1.04, "PBEsol": 0.96}, {"member": "hydroxylated monoclinic HfO₂(-111), with 2.3 terminal OH and 2.3 bridging OH per nm²", "note": "4f7/2 of surface Hf bonded to 6 O, and to F of the species; its own record has a doubt; its sort is unchecked against measurements", "r²SCAN": 0.24, "HSE06": 0.24, "PBEsol": 0.23}], "agreement": {"margin": 0.1, "all methods": {"on_each_member's_sign": {"agree": 3, "disagree": 0}, "on_each_pair's_order": {"agree": 2, "disagree": 0, "too_close_to_tell": 1}}, "HSE06 against r²SCAN": {"on_each_member's_sign": {"agree": 3, "disagree": 0}, "on_each_pair's_order": {"agree": 2, "disagree": 0, "too_close_to_tell": 1}, "mean_difference": 0.02, "mean_absolute_difference_as_percent_of_the_mean_size": 4.4, "mean_absolute_difference_in_changes_between_members_as_percent_of_their_mean_size": 3.4}, "PBEsol against r²SCAN": {"on_each_member's_sign": {"agree": 3, "disagree": 0}, "on_each_pair's_order": {"agree": 3, "disagree": 0}, "mean_difference": -0.0233, "mean_absolute_difference_as_percent_of_the_mean_size": 5.1, "mean_absolute_difference_in_changes_between_members_as_percent_of_their_mean_size": 4.5}}}]}